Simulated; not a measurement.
{"film": "amorphous Ga–Zn oxide (Ga:Zn = 1:5)", "atoms_in_a_cell": {"Ga": 12, "Zn": 60, "O": 78}, "method": "Plane-wave PAW calculations in our DFT code, on periodic amorphous cells of about 72 metal atoms, which a learned potential quenched and r²SCAN relaxed. The other methods are single points there, and the nuclei are at rest. DD-PBE0 has 1/ε∞ of exact exchange, and HISS is a double range-separated hybrid. DD-RSH-CAM has Thomas and Fermi's range here, counting the d shells, which isn't fitted to ε(q) as the published method's is. In the gaps that share is 0.288 and that range 1.29 Å⁻¹, while for ε∞ DD-PBE0's share is 1.11 over r²SCAN's ε∞ of the cell. The structures are from the one k-point (¼, ¼, ¼), and the levels and masses from a 2×2×2 mesh that includes Γ. Permittivities are by perturbation theory, with the field on a shifted 2×2×2 mesh. The middle of the smooth cutoff is at 540 eV, or 510 in the hybrids and 570 in TASK, and the ageing's trials were at 330.", "film's_making": "The film is modelled by 7 cubic, periodic and stoichiometric cells of 150 atoms, with no surface and no hydrogen of their own. A learned potential cooled each from a melt, at 30 K/ps from 1,900 to 700 K, at no pressure. Most compositions were cooled more slowly, but those like this one then tend to crystallise. 1 more of this film's cells was dropped for beginning to crystallise. r²SCAN relaxed the cells to zero pressure, though a cube keeps a shear stress of about 1 GPa, and aged them: it put a vacancy (neutral, and +2) or a proton at each O, or a hydride beside each metal atom, relaxed, undid that and relaxed again, and kept any form that was over 0.04 eV lower with no O–O or metal–metal bond. A wider search can still find lower ones. A sputtered or ALD film isn't made so, and its structure may differ.", "definitions": "The gap is from the highest filled level to the lowest empty one. The former is a localised tail state, so it isn't a Tauc gap. An edge's zero is the electrostatic potential within 0.5 Å of the O nuclei, less the free atom's, as a mean. It depends on the PAW datasets, so only changes between films in one method mean anything. Those aren't band offsets, since the zero moves with O's neighbours, as a core level does. The mass is the mean of three at the conduction band's minimum, with no carriers. The ions' part is harmonic and at fixed strain, and one soft mode can raise it greatly, so a film's is its cells' median. A metal atom is bonded to each O within 2.65 Å for In, 2.4 for Ga and 2.5 for Zn. The number of atoms that a state is spread over is the inverse of the sum of their shares' squares. Bragg strength is the mean of the three largest |⟨exp(ik·r)⟩|², and crystal-like atoms are counted by Steinhardt's q₆, each for the more ordered of the cations and the anions. A cell that passed 0.35 or 25% was dropped.", "known_errors": "In one cell of InGaZnO₄, Γ alone gave gaps within 0.05 eV (1.1%) of this mesh's in r²SCAN, TASK, HSE06, PBE0, DD-RSH-CAM and G₀W₀, and finer meshes raised r²SCAN's ε∞ by 0.4%. G₀W₀'s gap there, at Γ, was 21% wider from HSE06 than from r²SCAN. Before any ageing, eight cells of InGaZnO₄ that were three times as large had mean gaps at Γ 11 ± 4% narrower in r²SCAN and 7 ± 2% in HSE06 than eight of this size (with standard errors). So the gap isn't converged in size, probably since a larger cell holds a deeper tail state. In r²SCAN those cells were 1.3 ± 0.8% denser, and their mean bonds 0.1 to 0.2% longer. For ten cells drawn at random across the films, r²SCAN in VASP (at 600 eV, with its own PAW datasets) gave gaps at Γ 1.2 to 2.7% narrower than our DFT code's, and pressures of 0.8 to 1.1 GPa, which our DFT code's stiffnesses turn into 0.8 to 1.2% more volume. With harder datasets, at 750 eV and Γ alone, one of them had −0.6 GPa.", "lab_check": "Against measured films, r²SCAN's densities of InGaZnO₄, In₂O₃ and Ga₂O₃ were 2.3% off and the peaks of six bond lengths 0.9% (root mean squares), within our bars of 5 and 2%. Ten measured gaps, of eight compositions from In:Ga:Zn 1:0:1 to Ga₂O₃, were compared with the nearest of ours. On average HSE06's were 21% too narrow, which misses our bar of 15%, r²SCAN's 56%, TASK's 25% and those of G₀W₀ on r²SCAN 6%, while HISS's were 8% too wide, DD-PBE0's 9% and DD-RSH-CAM's 34%. A measured gap is an extrapolated onset, which leaves out the tail states that set these. HSE06's changes with composition were off by 18% of the measured changes (0.14 eV), within our bar of 50%. With no bar set, for InGaZnO₄ and Ga₂O₃ the root of DD-PBE0's ε∞ was 3 to 5% under the refractive index at 620 to 980 nm, and that ε∞ with the ions' part was 1 and 10% over the static permittivity. The masses and edges weren't checked.", "cell": 5, "structure_in_r²SCAN": {"cube's_side_Å": 12.3414, "positions_Å": ["Ga 7.175 1.714 7.353", "Ga 6.220 7.348 1.536", "Ga 7.671 6.472 6.589", "Ga 2.113 11.337 10.000", "Ga 2.198 5.248 4.330", "Ga 0.238 11.687 0.281", "Ga 8.301 0.717 1.986", "Ga 9.982 8.201 3.796", "Ga 9.235 6.049 11.196", "Ga 10.320 5.271 8.201", "Ga 11.838 7.502 9.803", "Ga 1.523 5.492 0.992", "Zn 4.494 4.970 2.214", "Zn 10.291 2.181 6.959", "Zn 9.797 3.080 3.951", "Zn 6.925 0.254 10.044", "Zn 11.699 0.904 9.883", "Zn 9.185 3.796 1.324", "Zn 8.193 5.834 3.438", "Zn 4.691 5.064 11.646", "Zn 3.671 2.640 3.762", "Zn 7.001 10.104 3.186", "Zn 9.198 2.454 9.725", "Zn 3.497 7.580 0.017", "Zn 7.940 9.533 10.373", "Zn 3.856 8.492 3.203", "Zn 9.441 11.914 8.174", "Zn 2.407 10.918 5.166", "Zn 4.402 11.779 2.680", "Zn 0.566 0.341 7.340", "Zn 2.617 8.298 9.560", "Zn 2.826 2.808 0.523", "Zn 11.293 10.537 5.459", "Zn 9.737 0.432 11.690", "Zn 3.143 10.239 0.318", "Zn 3.382 7.901 6.401", "Zn 5.645 0.506 5.143", "Zn 5.193 10.266 5.447", "Zn 9.635 8.963 7.802", "Zn 2.076 2.128 9.643", "Zn 6.705 3.398 4.352", "Zn 4.245 0.425 11.544", "Zn 0.258 2.753 2.038", "Zn 1.513 9.796 2.612", "Zn 6.859 4.622 9.063", "Zn 1.329 6.273 7.620", "Zn 11.011 5.414 5.518", "Zn 2.766 3.193 7.005", "Zn 0.630 9.493 7.528", "Zn 8.651 8.189 0.982", "Zn 7.994 9.693 5.812", "Zn 4.326 0.158 7.933", "Zn 4.777 2.578 9.825", "Zn 6.300 2.595 0.312", "Zn 0.442 2.800 5.261", "Zn 0.759 7.791 4.869", "Zn 4.334 5.646 8.326", "Zn 10.434 10.583 2.100", "Zn 1.930 5.112 10.146", "Zn 10.966 10.040 10.310", "Zn 6.667 7.126 10.827", "Zn 8.845 12.213 5.048", "Zn 11.490 5.606 2.720", "Zn 1.604 0.699 2.823", "Zn 11.889 8.313 0.807", "Zn 11.666 3.689 11.587", "Zn 5.071 10.019 10.301", "Zn 5.830 8.096 7.911", "Zn 6.389 10.906 0.599", "Zn 11.074 0.618 3.092", "Zn 5.177 6.022 4.698", "Zn 0.057 3.547 8.220", "O 6.292 5.989 7.769", "O 11.103 0.666 8.034", "O 9.636 10.611 6.563", "O 0.428 5.850 4.427", "O 3.391 6.277 5.265", "O 0.027 0.731 1.448", "O 4.979 6.896 2.796", "O 7.581 2.933 8.682", "O 10.071 4.806 12.230", "O 1.529 9.853 9.183", "O 3.647 2.027 8.310", "O 6.322 2.217 5.815", "O 7.036 5.919 4.984", "O 8.777 0.988 6.717", "O 4.990 4.124 3.865", "O 8.188 3.892 3.227", "O 1.893 11.494 11.842", "O 2.375 2.380 2.282", "O 0.755 3.585 10.025", "O 5.182 8.531 6.150", "O 8.826 0.540 9.951", "O 10.070 6.330 3.905", "O 2.570 4.834 8.125", "O 3.204 2.054 11.202", "O 8.580 7.835 11.430", "O 9.168 1.239 3.555", "O 4.500 11.565 0.695", "O 9.341 10.214 9.325", "O 3.996 11.668 6.160", "O 11.417 8.647 8.409", "O 2.828 8.718 1.468", "O 0.147 6.608 1.407", "O 3.583 9.053 11.101", "O 2.337 3.529 5.074", "O 2.574 5.298 2.498", "O 6.317 8.620 9.679", "O 6.702 10.905 11.061", "O 2.717 5.798 11.887", "O 10.442 11.325 3.909", "O 0.882 3.830 0.475", "O 7.005 11.307 5.157", "O 6.242 0.374 8.206", "O 10.220 8.641 1.956", "O 0.023 10.192 1.423", "O 6.866 9.086 1.333", "O 4.952 4.517 9.846", "O 4.817 3.760 0.721", "O 8.059 2.202 0.877", "O 9.343 5.756 6.776", "O 10.698 2.106 11.060", "O 10.870 3.379 5.511", "O 5.360 6.833 12.279", "O 4.711 1.062 3.612", "O 7.951 8.247 7.122", "O 9.592 12.027 1.093", "O 5.020 10.045 3.488", "O 10.930 3.749 2.419", "O 0.945 2.262 7.076", "O 2.215 8.985 4.266", "O 11.418 8.713 4.785", "O 1.465 7.936 6.707", "O 10.465 6.221 9.762", "O 11.593 8.521 11.286", "O 5.862 1.548 11.089", "O 11.994 5.330 7.346", "O 8.317 8.911 4.063", "O 7.610 5.449 10.608", "O 0.712 11.057 6.276", "O 10.385 3.461 8.508", "O 3.881 7.513 8.361", "O 7.833 6.487 1.668", "O 2.415 11.441 3.243", "O 1.205 0.432 9.275", "O 3.956 11.630 9.780", "O 11.438 11.686 11.165", "O 6.971 11.841 2.189", "O 0.179 1.614 3.842", "O 1.185 6.849 9.607"], "greatest_shear_stress_from_being_held_cubic_GPa": 0.6}, "network_in_r²SCAN": {"percent_of_atoms_by_their_number_of_bonds": {"Ga": {"4": 100}, "Zn": {"3": 3, "4": 87, "5": 10}, "O": {"3": 28, "4": 69, "5": 3}}, "bonds'_quartiles_Å": {"Ga–O": [1.829, 1.85, 1.876], "Zn–O": [1.938, 1.982, 2.038]}, "percent_of_linked_polyhedra_that_share": {"a corner": 89, "an edge": 11, "a face": 0}, "radius_of_a_cell's_widest_void_to_the_nuclei_Å": 2.5, "Bragg_strength": 0.2, "percent_of_crystal-like_atoms": 1, "mean_Bader_charges_e": {"Ga": 1.92, "Zn": 1.3, "O": -1.29}}, "edge_states_in_HSE06": {"highest_filled": {"atoms_that_it_is_spread_over": 25, "percent_on": {"Ga": 0, "Zn": 23, "O": 76}}, "lowest_empty": {"atoms_that_it_is_spread_over": 140, "percent_on": {"Ga": 8, "Zn": 48, "O": 45}}}, "warnings_on_these_values": ["permittivities: soft_polar_mode"], "values": {"gap, in eV": {"r²SCAN": 1.3, "TASK": 2.31, "HSE06": 2.52, "HISS": 3.4, "DD-PBE0": 3.59, "DD-RSH-CAM": 4.44, "G₀W₀ on r²SCAN": 3.01}, "valence edge against a reference at the O atoms, in eV": {"r²SCAN": -9.95, "TASK": -10.44, "HSE06": -10.85, "HISS": -11.85, "DD-PBE0": -11.54, "DD-RSH-CAM": -12.44}, "conduction edge against a reference at the O atoms, in eV": {"r²SCAN": -8.65, "TASK": -8.13, "HSE06": -8.33, "HISS": -8.45, "DD-PBE0": -7.95, "DD-RSH-CAM": -8.0}, "electron's effective mass, in m₀": {"r²SCAN": 0.238, "TASK": 0.3, "HSE06": 0.276}, "optical permittivity ε∞": {"r²SCAN": 4.01, "DD-PBE0": 3.49}, "ions' part of the static permittivity": {"r²SCAN": 7.3}, "density, in g/cm³": {"r²SCAN": 5.31}, "mean Ga–O bond, in Å": {"r²SCAN": 1.852}, "mean Zn–O bond, in Å": {"r²SCAN": 1.999}, "mean number of bonds of Ga": {"r²SCAN": 4.0}, "mean number of bonds of Zn": {"r²SCAN": 4.07}, "mean number of bonds of O": {"r²SCAN": 3.74}}, "ageing_in_r²SCAN": {"trials": 306, "of_which_lowered_the_cell": 0, "lower_forms_taken": 0, "each_cell's_fall_in_energy_eV": [0.0], "like_trials_afterwards_at_random_sites": 24, "falls_of_over_0.04_eV_in_those": []}, "note_on_the_runs": "A run of the ageing, or of its test, holds dozens to hundreds of relaxations, of which only the longest gives the steps and atoms below. A figure in a warning there is one run's.", "run_times": ["anneals by molecular dynamics, and relaxations with a learned potential, and not DFT, 5 runs (150 atoms): 112 to 1,038 s each on one shared H100.", "r²SCAN relaxation of the atoms and the volume, in our DFT code (150 atoms): 30 s on 16 vCPUs (AMD EPYC).", "r²SCAN relaxations that age the cell, in our DFT code (149 atoms): 814 s on one H200.", "permittivities by perturbation theory, in r²SCAN and then DD-PBE0, in our DFT code (150 atoms): 130 s on one H200.", "single points in r²SCAN, TASK, HSE06, HISS, DD-PBE0, DD-RSH-CAM, with the search for lower states, in our DFT code (150 atoms): 145 s on one H200.", "G₀W₀ on r²SCAN, in our DFT code (150 atoms): 33 s on one H200.", "effective masses by perturbation theory, in r²SCAN, TASK and HSE06, in our DFT code (150 atoms): 25 s on one H200.", "r²SCAN relaxations that test the cell's ageing, in our DFT code (149 atoms): 65 s on one H200."]}